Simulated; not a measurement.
{"fragment": "O", "formula": "O", "covered_by": "O*, 10 in the cell, or 10.3 a nm²", "face": "CsCl-type RuSi(110)", "about": "Part of a network of reactions for the thermal atomic layer deposition of RuSi on itself. The slab was cut from the crystal at rev-vdW-DF2's lattice (a = 2.931 Å), and is 6.3 Å thick, with its lowest 50% of atoms held and Ru and Si outermost. In rev-vdW-DF2 it had the lowest surface energy of 8 endings of 5 low-index faces that aren't polar, each in its smallest cell, at chemical potentials midway between those of the film's equilibria with its two neighbouring solids. In rev-vdW-DF2's tests of this slab with Cl, CO and an adatom, a finer k-mesh than the energies' moved an energy of adsorption by up to 0.03 eV (1.5%), a wider cell (where the site was the same) by 0.02 eV (1.1%), and more held layers by 0.04 eV (2.2%), where the percentages are of those energies' mean size. The film is taken to be this form of the crystal, though it may grow in another, or be amorphous.", "method": "Plane-wave PAW DFT in our DFT code. rev-vdW-DF2 made the structures and vibrations, from starts that learned potentials proposed, and r²SCAN+rVV10, optB88-vdW and RPBE are single points on those structures. optB88-vdW is close kin to rev-vdW-DF2, so their agreement shows little. RPBE has no dispersion, so it binds large fragments too weakly, to the slab and to each other. A star marks what is adsorbed. Energies are electronic, with no zero-point energy unless they say so. PET-MAD ran with D3 dispersion. The slab is Ru32Si32, with its lowest 32 atoms held, in a cell of 0.97 nm² by 22.5 Å, with a dipole correction. Its k-mesh is 2×2 shifted for structures and 3×3 for energies, which are extrapolated from a Gaussian smearing of 0.2 eV. Each energy had a search for lower electronic states. rev-vdW-DF2's also tested for a magnet, and the other methods have spin only where it found one. In a bond or a structure the slab's atoms are marked (s) and the layer's (l), and z is from the slab's highest atom under the layer alone. Atoms count as bonded within 1.22 times the sum of their covalent radii plus 0.1 Å, and hollows of different stacking aren't told apart. Wavenumbers are with the slab held still, so by the reduced mass the stretch of a bond to one of its atoms is too low, by up to about half where that atom is much the lighter. The layer is held still too, so the stretch of a heavy atom's bond to one of its light atoms can be several times too low. The layer's copies are spectators, and whatever the equation names is added to them. Every structure has that same count, which stay whole on the slab but are arranged anew, and its energy is taken against the layer alone, as its own search arranged it, which needn't be the lowest way. What is added can squeeze the spectators into the rest of a small cell, which can cost more than on a wide face at this coverage. Only a metal atom that is added, bare or in a complex, may bond to spectators, and not if one of its ligands is their like. Any other bond to one counts as another species, and so as another step. Whether such a layer would form, or last at a process's temperature, isn't tested here.", "the_layer_alone_in_rev-vdW-DF2": {"copies_by_their_bonds": {"O to 2 Ru and 1 Si": 4, "O to 1 Ru and 2 Si": 3, "O to 2 Si": 3}, "it_rebuilds_the_face": "It moves atoms of the slab by up to about 1.4 Å."}, "known_errors": ["Against 9 binding energies of H, O and small molecules on Ru, Rh and Ir, derived from measurements, the mean absolute error was 0.33 eV (29% of the mean size) in rev-vdW-DF2, 0.49 (43%) in r²SCAN+rVV10, 0.33 (29%) in optB88-vdW and 0.29 (25%) in RPBE. In rev-vdW-DF2, all of them were too strong. RPBE's error is mostly that of NH₃ and two alkanes, which it binds too weakly or not at all. In rev-vdW-DF2, 7 differences between them of over 0.2 eV (0.61 on average) were 25% off, and 100% had the right sign. So rev-vdW-DF2 missed our pass mark (0.2 eV and 25%, with differences under 50% off and 85% right in sign). Trends between faces are barely tested. No measured case had a halogen, a precursor or a large ligand, or was on Mo or a compound.", "That check is of clean faces. Among spectators only two values were checked, water's binding among O on Ru and CO's barrier to burning among O on Rh (with 0.44 of a layer, against the measured 0.5), and the mean absolute error was 0.18 eV (20% of the mean size) in rev-vdW-DF2, 0.33 (37%) in r²SCAN+rVV10, 0.18 (21%) in optB88-vdW and 0.27 (30%) in RPBE. These are too few for a pass.", "A lower arrangement may exist. A fragment that is no step's reactant has seldom had such a start.", "Of 161 random states and tops on covered faces, a search twice as long from another seed found one lower by over 0.1 eV for 29 (18%), by 1.12 eV at most, and only a higher one for 25. It found one for 1 of the 2 that had none.", "In 14 random cases with no spin in the narrower cells, VASP's r²SCAN+rVV10 gave the saddles' heights over their two ends within 0.008 eV of this program's on average (1.0% of their mean size), and 0.04 eV at worst."], "search": "The learned potential PET-MAD relaxed 128 starts, and then 64 changes to the lowest. Some were set aside, as it bonded to a spectator (4 starts); one of the slab's atoms left its site (2 starts). Another learned potential relaxed the lowest again. DFT relaxed 5 of the proposed structures.", "reaction": "H2O(g) → O* + H2(g)", "its_energy_eV": {"covered": {"rev-vdW-DF2": -0.48, "r²SCAN+rVV10": -0.62, "optB88-vdW": -0.65, "RPBE": -0.04, "range": "0.61 eV, 136% of their mean size (0.17 eV without RPBE)", "signs": "agree"}, "clean": {"rev-vdW-DF2": -0.23, "r²SCAN+rVV10": -0.3, "optB88-vdW": -0.33, "RPBE": 0.26}}, "rise_from_the_clean_face_eV": {"rev-vdW-DF2": -0.25, "r²SCAN+rVV10": -0.32, "optB88-vdW": -0.32, "RPBE": -0.3, "range": "0.07 eV, 24% of their mean size (0.07 eV without RPBE)", "signs": "agree"}, "in_rev-vdW-DF2": {"bonded": "O to 2 Si", "bonded_on_the_clean_face": "O to 2 Ru and 1 Si", "bonds_to_the_slab_Å": {"O1–Si(s)": [1.7, 1.83]}, "bader_charge_e": -1.49, "work_function_eV": {"the_layer_alone": 5.58, "with_it": 5.64}, "wavenumbers_cm-1": "162 428 549", "to_the_nearest_spectators_Å": ["O1–O(l) 2.84", "O1–O(l) 3.26", "O1–O(l) 3.33"], "structure_Å": "O1 0.00 0.00 0.13; Si(s) -1.13 -1.08 -0.55; Si(s) 0.59 1.20 -1.13; O(l) -1.32 -2.50 0.43; O(l) 1.61 -2.78 -0.44; O(l) 3.26 -0.34 -0.42"}, "notes_on_the_results": {"doubts": ["O*, with the layer, moves an atom of the slab by about 1.48 Å, so it doesn't simply lie on the face as that was cut."]}, "run_times": ["a search for a fragment's layers with the learned potential PET-MAD (84 atoms): 2,364 s on 16 vCPUs (AMD EPYC).", "anneals by molecular dynamics, and relaxations with a learned potential, and not DFT (74 atoms): 101 s on one shared H100.", "relaxations with a learned potential, and not DFT, 2 runs (74 to 75 atoms): 1 to 3 s each on one shared H100.", "rev-vdW-DF2 relaxation of a slab in our DFT code, 10 runs (74 to 75 atoms): 49 to 213 s each on 16 vCPUs (AMD EPYC, Intel Xeon).", "rev-vdW-DF2 single point on a slab in our DFT code, with a search for lower electronic states, 5 runs (74 to 75 atoms): 16 to 480 s each on 16 vCPUs (AMD EPYC, Intel Xeon).", "a search for a fragment's poses with the learned potential PET-MAD (65 atoms): 41 s on 16 vCPUs (AMD EPYC).", "a search for a fragment's poses among spectators with the learned potential PET-MAD (75 atoms): 665 s on 16 vCPUs (Intel Xeon).", "r²SCAN+rVV10 single point on a slab in our DFT code, with a search for lower electronic states, 3 runs (74 to 75 atoms): 110 to 143 s each on 16 vCPUs (AMD EPYC, Intel Xeon).", "optB88-vdW single point on a slab in our DFT code, with a search for lower electronic states, 3 runs (74 to 75 atoms): 34 to 57 s each on 16 vCPUs (AMD EPYC, Intel Xeon).", "RPBE single point on a slab in our DFT code, with a search for lower electronic states, 3 runs (74 to 75 atoms): 22 to 42 s each on 16 vCPUs (AMD EPYC).", "rev-vdW-DF2 force constants of an adsorbate by finite differences in our DFT code (75 atoms): 135 s on 16 vCPUs (Intel Xeon)."]}